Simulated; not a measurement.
{"formula": "PdSb2F12", "space_group": "P-1", "property": "electric field gradients and quadrupole couplings", "method": {"name": "r²SCAN+rVV10", "program": "dft", "known_error": "In our tests on 74 crystals, 83 quadrupole couplings of various elements lay typically 10% from the measured ones, and within 25% four times in five, though small ones can be far off."}, "notes": ["The gradients are for atoms at rest. Vzz is the tensor's principal value of largest size. A coupling is the size of eQVzz/h, for the isotope's tabulated quadrupole moment Q (Stone, IAEA, INDC(NDS)-0833, 2021). A site's number counts its element's sites in the structure's order.", "Spin–orbit coupling is left out, which can move the gradients at and beside Sb. In our tests it moved some heavy elements' by next to nothing, and Bi's in Bi₂Se₃ by over half."], "caution": "Some of these results are doubtful; see the notes after them.", "structure": {"cell": {"a": 5.03, "b": 5.218, "c": 8.489, "alpha": 77.72, "beta": 87.86, "gamma": 70.39}, "sites": [["Pd", "1a", 0, 0, 0], ["Sb", "2i", 0.2307, 0.5333, 0.7255], ["F", "2i", 0.1476, 0.249, 0.2703], ["F", "2i", 0.1584, 0.2784, 0.6251], ["F", "2i", 0.1769, 0.295, 0.9353], ["F", "2i", 0.2924, 0.7576, 0.8764], ["F", "2i", 0.3139, 0.7619, 0.5463], ["F", "2i", 0.3881, 0.6767, 0.2255]], "relaxed_in": "r²SCAN+rVV10", "starting_structure": "a guess, made by putting other elements into another crystal's structure, and relaxing or resizing it with learned potentials"}, "values": {"sites": {"Pd": {"Vzz_1e21_V_per_m2": null}, "Sb": {"Vzz_1e21_V_per_m2": -8.73, "asymmetry": 0.89, "Vzz_axis": "towards a neighbouring F", "isotope": "121Sb", "quadrupole_coupling_size_MHz": 115, "highest_NQR_line_MHz": 30.9}, "F1": {"Vzz_1e21_V_per_m2": 17.7, "asymmetry": 0.03}, "F2": {"Vzz_1e21_V_per_m2": 17.0, "asymmetry": 0.07}, "F3": {"Vzz_1e21_V_per_m2": 17.5, "asymmetry": 0.41}, "F4": {"Vzz_1e21_V_per_m2": 16.2, "asymmetry": 0.54}, "F5": {"Vzz_1e21_V_per_m2": 17.7, "asymmetry": 0.04}, "F6": {"Vzz_1e21_V_per_m2": 17.9, "asymmetry": 0.01}}}, "ground_state": {"method": "r²SCAN+rVV10", "program": "dft", "energy_above_hull_meV_per_atom": 49, "magnetic_order": "none"}, "notes_on_the_results": {"notes": ["In 10²¹ V/m², Vzz comes out as −47.0 (asymmetry 0.03) at Pd. That isn't given as a value, since it's what is left of large parts that cancel, on which our codes have disagreed.", "By Löwdin's projections, Sb's p orbital along the axis of Vzz holds 0.48 electrons, and the two across it 0.49 each on average. These counts move charge from anions to cations, so they compare only between sites with like neighbours, and to about 0.03 electron. In our tests an imbalance of under 0.2 electron followed the gradient poorly.", "Where the asymmetry is near 1, Vzz's sign and axis say little.", "The remaining notes are on the crystal's structure and ground state.", "The crystal lies 49 meV per atom above another structure of this formula, one from our own calculations in space group R-3.", "In our tests on compounds of Rh, Ir, Pd, Pt or Au with oxygen or a halogen, so narrow a gap in r²SCAN+rVV10 was typically 45 to 65% narrower than HSE06's, which may itself be too wide."]}, "run_times": {"this_property": ["r²SCAN+rVV10 single point with electric field gradients (15 atoms, 192 k-points): 15 s on 16 vCPUs (AMD EPYC).", "r²SCAN+rVV10 single point (15 atoms, 192 k-points): 14 s on 16 vCPUs (AMD EPYC).", "Together these used 7.7 vCPU-minutes."]}}